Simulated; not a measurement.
{"material": "amorphous MgSiO₃ on Si", "family": "amorphous insulators on silicon, germanium and other cubic channels", "design": {"channel": "Si", "host": "Mg", "guest": "Si", "share": 0.5, "nitrogen": 0}, "what": "one cell of amorphous MgSiO₃", "formula": "Mg24O72Si24", "method": "Quenched from the melt with the learned potential PET-MAD, which also gave the vibrations, and relaxed with its cell in r²SCAN (our DFT code). The gap with vibrations is from one snapshot, so its difference from the gap at rest is noisy. A gap is at Γ. It passes over one filled level for every 20 anions, and up to as many empty ones that are spread over fewer than ten atoms. The optical permittivity is from r²SCAN in VASP.", "check_against_measurements": {"summary": "This method failed its check, against internal photoemission from one group on 12 channels and photoemission from seven groups on silicon. Between channels, a change in the insulator's conduction edge over the channel's valence edge was 0.68 eV off (root mean square), where 0.5 was allowed and predicting no change gives 0.70. A change of insulator was 0.69 eV off for electrons, against 0.64, and 0.87 for holes, against 0.92. Without silica, both were about twice as far off as predicting no change. Against internal photoemission, the conduction edges of insulators other than silica lay 0.5 eV too low on silicon, on average, and 0.5 eV too high on germanium. Barriers for holes were 0.7 eV too high on average, and Al₂O₃'s and HfO₂'s on silicon 0.9 to 2.3 eV too high. Nine of the alloy channels weren't compared, SiGe among them. The channel's gap, which the barrier for electrons subtracts, is unchecked, as are the density, the permittivity and the bonds.", "properties": {}}, "caveats": ["By our own rule, a cell is partly crystallised if its cations' strongest Bragg peak is over half a perfect crystal's. Glassy ones have 0.15 to 0.4 of it, and some lie between.", "The hybrid's gaps of these glasses can miss those of real films by about 2 eV either way. Silica's is 9.9 eV against a measured 8.9 (Afanas'ev and Stesmans, 2000)."], "quench_ps": 13.8, "partly_crystallised": false, "density_g_cm3": 2.545, "optical_permittivity_zz": 2.374, "gap_ev": {"r2scan": 4.681, "hse06": 5.79, "dielectric_dependent_pbe0": 8.255, "dielectric_dependent_pbe0_with_vibrations": 7.88}, "cations": {"Mg": {"anions_around": 4.667, "median_bond_angstrom": 2.028}, "Si": {"anions_around": 4.0, "median_bond_angstrom": 1.628}}, "largest_force_left_ev_angstrom": 0.029, "structure_from_learned_potential": {"lattice_angstrom": [[11.652, 0.0, 0.0], [0.0, 11.652, 0.0], [0.0, 0.0, 11.652]], "sites_fractional": [["O", 0.9485, 0.2694, 0.7585], ["O", 0.85, 0.4067, 0.1138], ["O", 0.3292, 0.9628, 0.2633], ["O", 0.8974, 0.8298, 0.867], ["O", 0.0093, 0.3372, 0.9592], ["O", 0.5514, 0.0217, 0.238], ["O", 0.1809, 0.1112, 0.0781], ["Si", 0.1172, 0.7046, 0.1352], ["Si", 0.5644, 0.129, 0.7926], ["O", 0.095, 0.9447, 0.8858], ["O", 0.7091, 0.6528, 0.2065], ["O", 0.7735, 0.0286, 0.2629], ["O", 0.63, 0.4496, 0.623], ["O", 0.5604, 0.2569, 0.5185], ["Mg", 0.639, 0.2298, 0.0269], ["O", 0.3199, 0.6414, 0.3233], ["Si", 0.2482, 0.0802, 0.4908], ["Mg", 0.3217, 0.0502, 0.7254], ["Si", 0.1485, 0.5596, 0.7575], ["Si", 0.9904, 0.3834, 0.8265], ["O", 0.2223, 0.1718, 0.391], ["Si", 0.4271, 0.484, 0.0988], ["Si", 0.426, 0.3195, 0.9092], ["Mg", 0.1983, 0.3198, 0.4696], ["Si", 0.9704, 0.9399, 0.8223], ["Si", 0.9961, 0.6829, 0.6003], ["Mg", 0.351, 0.7344, 0.6733], ["O", 0.3807, 0.5711, 0.9978], ["O", 0.3865, 0.093, 0.5182], ["Mg", 0.5718, 0.9162, 0.9776], ["Mg", 0.3755, 0.4676, 0.6536], ["Mg", 0.8245, 0.1783, 0.8238], ["O", 0.3134, 0.048, 0.8965], ["O", 0.8949, 0.504, 0.3102], ["Si", 0.0129, 0.9068, 0.2374], ["Si", 0.4291, 0.9929, 0.1719], ["Mg", 0.2563, 0.8901, 0.8828], ["O", 0.5991, 0.7388, 0.987], ["O", 0.7417, 0.8328, 0.4645], ["O", 0.5418, 0.6598, 0.3584], ["Si", 0.9115, 0.2739, 0.4749], ["O", 0.9839, 0.5705, 0.5195], ["Mg", 0.9156, 0.1204, 0.2498], ["O", 0.7813, 0.2913, 0.9482], ["O", 0.4309, 0.521, 0.4921], ["Mg", 0.208, 0.0863, 0.2469], ["O", 0.5281, 0.2182, 0.9005], ["O", 0.1057, 0.4276, 0.7597], ["O", 0.0545, 0.0297, 0.2866], ["Si", 0.4186, 0.6416, 0.4278], ["Mg", 0.5624, 0.4211, 0.4698], ["O", 0.6436, 0.5479, 0.8295], ["Mg", 0.1431, 0.9158, 0.6195], ["Mg", 0.2836, 0.8374, 0.3704], ["O", 0.8392, 0.3961, 0.5012], ["O", 0.567, 0.0003, 0.8334], ["O", 0.8677, 0.7402, 0.6138], ["O", 0.9281, 0.1819, 0.0948], ["Si", 0.669, 0.0829, 0.1915], ["O", 0.0628, 0.788, 0.5434], ["O", 0.1193, 0.8114, 0.2274], ["Mg", 0.0175, 0.1607, 0.6421], ["Si", 0.2456, 0.5269, 0.2791], ["O", 0.3437, 0.3129, 0.571], ["O", 0.6551, 0.6828, 0.6353], ["O", 0.2104, 0.9505, 0.4654], ["O", 0.3092, 0.2611, 0.9563], ["Mg", 0.7079, 0.2808, 0.607], ["Mg", 0.0371, 0.0629, 0.0131], ["O", 0.9988, 0.6764, 0.0719], ["O", 0.0415, 0.6495, 0.7293], ["O", 0.1757, 0.5895, 0.8921], ["O", 0.6784, 0.053, 0.0502], ["O", 0.4419, 0.9013, 0.0728], ["Si", 0.6053, 0.5646, 0.6963], ["O", 0.9659, 0.9402, 0.1107], ["O", 0.7938, 0.6215, 0.0105], ["Mg", 0.7761, 0.3554, 0.2632], ["O", 0.4107, 0.3988, 0.8035], ["Si", 0.8969, 0.3019, 0.0361], ["O", 0.6441, 0.4542, 0.3236], ["O", 0.2785, 0.8874, 0.7116], ["Si", 0.2984, 0.1307, 0.0069], ["O", 0.5296, 0.5522, 0.1574], ["O", 0.6735, 0.2235, 0.1911], ["O", 0.7491, 0.836, 0.1129], ["Si", 0.7473, 0.7184, 0.5409], ["O", 0.7687, 0.607, 0.4609], ["Si", 0.8767, 0.5203, 0.4434], ["O", 0.0427, 0.278, 0.5169], ["O", 0.1995, 0.4495, 0.3764], ["Mg", 0.9324, 0.6687, 0.9071], ["O", 0.3953, 0.1179, 0.1096], ["Si", 0.6089, 0.5764, 0.2693], ["O", 0.2213, 0.7393, 0.0463], ["O", 0.3288, 0.454, 0.1887], ["O", 0.6813, 0.1826, 0.7421], ["O", 0.1475, 0.5857, 0.1995], ["O", 0.901, 0.0465, 0.8911], ["O", 0.9849, 0.9746, 0.6845], ["O", 0.3783, 0.7525, 0.4986], ["Mg", 0.7614, 0.4775, 0.9203], ["Mg", 0.5068, 0.6435, 0.8837], ["Si", 0.7058, 0.7121, 0.0708], ["Mg", 0.8946, 0.5656, 0.1553], ["O", 0.8866, 0.2527, 0.3408], ["Mg", 0.8275, 0.9459, 0.0161], ["O", 0.4856, 0.3793, 0.027], ["O", 0.1855, 0.1016, 0.6186], ["Si", 0.2807, 0.6577, 0.9511], ["O", 0.9074, 0.4947, 0.8434], ["O", 0.4576, 0.1576, 0.7032], ["O", 0.9228, 0.8522, 0.3277], ["Si", 0.4397, 0.2129, 0.57], ["Mg", 0.7588, 0.8608, 0.2903], ["O", 0.8487, 0.1848, 0.5614], ["O", 0.2505, 0.5844, 0.6718], ["Mg", 0.9141, 0.8742, 0.4971], ["O", 0.4727, 0.6093, 0.7141], ["O", 0.3516, 0.7397, 0.8669]]}, "structure_after_r2scan": {"lattice_angstrom": [[12.093, 0.221, 0.053], [0.221, 11.454, 0.135], [0.053, 0.135, 11.357]], "sites_fractional": [["O", 0.9658, 0.2609, 0.765], ["O", 0.8383, 0.404, 0.1039], ["O", 0.3292, 0.9677, 0.2725], ["O", 0.9238, 0.8182, 0.8345], ["O", 0.0046, 0.3219, 0.9707], ["O", 0.5404, 0.0548, 0.2578], ["O", 0.1748, 0.1095, 0.0766], ["Si", 0.1207, 0.7037, 0.1252], ["Si", 0.5548, 0.1172, 0.797], ["O", 0.0865, 0.9655, 0.8747], ["O", 0.7062, 0.6644, 0.2015], ["O", 0.7621, 0.0324, 0.2595], ["O", 0.622, 0.4379, 0.6163], ["O", 0.5455, 0.2493, 0.5108], ["Mg", 0.6353, 0.2446, 0.0197], ["O", 0.3185, 0.6523, 0.3275], ["Si", 0.2485, 0.0791, 0.4901], ["Mg", 0.3251, 0.0371, 0.7277], ["Si", 0.1593, 0.5485, 0.759], ["Si", 0.0003, 0.3751, 0.8334], ["O", 0.216, 0.175, 0.3898], ["Si", 0.4365, 0.4798, 0.11], ["Si", 0.4191, 0.3143, 0.912], ["Mg", 0.1862, 0.3222, 0.4719], ["Si", 0.9661, 0.9454, 0.8141], ["Si", 0.0012, 0.6801, 0.5984], ["Mg", 0.3519, 0.7296, 0.6763], ["O", 0.3806, 0.5738, 0.0164], ["O", 0.3821, 0.0859, 0.5132], ["Mg", 0.5816, 0.9152, 0.9931], ["Mg", 0.3807, 0.4635, 0.6486], ["Mg", 0.8245, 0.1791, 0.7862], ["O", 0.3071, 0.0344, 0.9008], ["O", 0.9062, 0.5006, 0.2969], ["Si", 0.0093, 0.9052, 0.238], ["Si", 0.4337, 0.9997, 0.1889], ["Mg", 0.2359, 0.885, 0.8849], ["O", 0.6054, 0.736, 0.9799], ["O", 0.7461, 0.8477, 0.4779], ["O", 0.5362, 0.6645, 0.3477], ["Si", 0.9002, 0.2827, 0.4936], ["O", 0.9963, 0.5779, 0.5031], ["Mg", 0.9037, 0.1186, 0.2644], ["O", 0.7806, 0.2898, 0.9324], ["O", 0.432, 0.5181, 0.4848], ["Mg", 0.1987, 0.0822, 0.2492], ["O", 0.5193, 0.2114, 0.9021], ["O", 0.1165, 0.4161, 0.7721], ["O", 0.0478, 0.0301, 0.2856], ["Si", 0.4221, 0.6454, 0.4252], ["Mg", 0.5569, 0.4145, 0.458], ["O", 0.6447, 0.5367, 0.8271], ["Mg", 0.1402, 0.9151, 0.6203], ["Mg", 0.2877, 0.836, 0.3747], ["O", 0.8513, 0.4173, 0.5063], ["O", 0.5536, 0.9861, 0.8396], ["O", 0.8729, 0.7301, 0.618], ["O", 0.904, 0.1675, 0.0957], ["Si", 0.6553, 0.101, 0.2008], ["O", 0.0592, 0.7934, 0.5483], ["O", 0.1121, 0.8055, 0.2244], ["Mg", 0.0402, 0.1589, 0.6527], ["Si", 0.2563, 0.5323, 0.2849], ["O", 0.3364, 0.3095, 0.5699], ["O", 0.6668, 0.6678, 0.6262], ["O", 0.2072, 0.9508, 0.4652], ["O", 0.3039, 0.2566, 0.9503], ["Mg", 0.6768, 0.2698, 0.6101], ["Mg", 0.034, 0.0653, 0.011], ["O", 0.0093, 0.6664, 0.0641], ["O", 0.0509, 0.6348, 0.7261], ["O", 0.1915, 0.5807, 0.8935], ["O", 0.6617, 0.0709, 0.0572], ["O", 0.4741, 0.894, 0.1118], ["Si", 0.6071, 0.5565, 0.6906], ["O", 0.9626, 0.9376, 0.108], ["O", 0.8039, 0.629, 0.0038], ["Mg", 0.7753, 0.3605, 0.2642], ["O", 0.4099, 0.4026, 0.8064], ["Si", 0.8837, 0.2925, 0.0294], ["O", 0.6552, 0.4641, 0.3304], ["O", 0.269, 0.8791, 0.7135], ["Si", 0.2912, 0.1247, 0.0068], ["O", 0.5476, 0.5392, 0.1486], ["O", 0.669, 0.2422, 0.194], ["O", 0.7459, 0.8498, 0.0957], ["Si", 0.7583, 0.721, 0.5409], ["O", 0.7892, 0.6294, 0.4381], ["Si", 0.8902, 0.5315, 0.4312], ["O", 0.0317, 0.2689, 0.5179], ["O", 0.1971, 0.4607, 0.3824], ["Mg", 0.9419, 0.6644, 0.896], ["O", 0.3859, 0.1128, 0.1081], ["Si", 0.6133, 0.5827, 0.2633], ["O", 0.2136, 0.7523, 0.0273], ["O", 0.3548, 0.453, 0.2176], ["O", 0.668, 0.167, 0.746], ["O", 0.1767, 0.5851, 0.1805], ["O", 0.8846, 0.043, 0.883], ["O", 0.9816, 0.989, 0.6708], ["O", 0.3854, 0.7556, 0.5021], ["Mg", 0.7701, 0.4814, 0.9164], ["Mg", 0.5119, 0.6443, 0.8822], ["Si", 0.7126, 0.7203, 0.0612], ["Mg", 0.903, 0.5581, 0.1384], ["O", 0.8671, 0.2483, 0.3604], ["Mg", 0.8176, 0.9938, 0.044], ["O", 0.477, 0.3684, 0.0329], ["O", 0.1941, 0.1019, 0.6236], ["Si", 0.2867, 0.6551, 0.9507], ["O", 0.9174, 0.4896, 0.8455], ["O", 0.4525, 0.148, 0.7023], ["O", 0.9201, 0.8588, 0.3334], ["Si", 0.4303, 0.206, 0.5662], ["Mg", 0.7611, 0.8609, 0.2959], ["O", 0.8301, 0.2089, 0.5912], ["O", 0.256, 0.5768, 0.6693], ["Mg", 0.9133, 0.8862, 0.5133], ["O", 0.4805, 0.6087, 0.7069], ["O", 0.359, 0.7329, 0.8642]]}, "run_times": ["r²SCAN and HSE06 on the channel's crystal in our DFT code (8 atoms): 26 s on 16 vCPUs (Intel Xeon).", "melt, quench and vibrations of the glass with PET-MAD, 6 runs (120 atoms): 3,242 to 4,259 s each on 4 vCPUs (AMD EPYC).", "r²SCAN relaxation of the glass in our DFT code, 6 runs (120 atoms): 161 to 710 s each on 16 vCPUs (Intel Xeon).", "levels of the glass in our DFT code, once with HSE06 and twice with dielectric-dependent PBE0, 6 runs (120 atoms): 285 to 844 s each on 16 vCPUs (AMD EPYC, Intel Xeon).", "melt and quench of the insulator on the channel with PET-MAD, 10 runs (239 atoms): 535 to 1,607 s each on 16 vCPUs (AMD EPYC, Intel Xeon).", "r²SCAN relaxation of the stack in our DFT code, 10 runs (239 atoms): 102 to 289 s each on 16 vCPUs (AMD EPYC, Intel Xeon)."]}